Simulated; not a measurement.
{"formula": "Cu2BSe3", "space_group": "Cmc2_1", "property": "optical response and colour of a metal", "method": {"name": "r²SCAN", "program": "dft", "known_error": "In our tests on 21 metals, its reflectance near 633 nm missed the measured one by 4 percentage points in the median, but by 19 to 28 in copper, TiN and AuAl₂, and in an earlier test by 38 in VN."}, "notes": ["The spectrum is that of independent particles, without local fields or spin–orbit coupling. The free electrons' damping isn't calculated, but taken as 0.1 eV. The transitions between bands are smeared by 0.1 eV, and their lifetimes, which would smooth peaks and dips, are left out.", "A reflectance is a flat surface's at normal incidence, and the colour is that of its mirror reflection in daylight. They and ε are means over polarisations. The film is free-standing and has that mean ε, and the sunlight is AM1.5G. The sphere is far smaller than the wavelength, and a value for a range is a mean over photon energy. The dip is the lowest clear local minimum from 390 to 750 nm, and its place is only rough.", "r²SCAN puts the filled d bands of Cu too high, so any transitions from them begin too low, in a true metal by some tenths of an eV.", "The lowest plasmon is taken as the first energy at which ε₁ rises through zero with an ε₂ under 2, or under 5 if that zero is sharp. The strongest peak of energy loss can lie far higher. Over 8 eV ε₁ often grazes zero, so the plasmon can be many eV wide, and another zero could have counted. Its energy hasn't been tested against measurement."], "values": {"unscreened_plasma_energy_of_free_electrons_eV": 2.52, "least_unscreened_plasma_energy_over_polarisations_eV": 2.05, "polarisation_of_plasmon_and_onset": "along c", "lowest_plasmon_eV": 18.97, "interband_onset_eV": null, "reflectance_percent": {"450 nm": 21, "550 nm": 15, "633 nm": 8, "650 nm": 7}, "permittivity_at_633_nm": {"ε1": 3.1, "ε2": 0.75}, "dip_in_reflectance": {"wavelength_nm": 670, "reflectance_percent": 6}, "interband_ε2": {"0.5 eV": 29, "0.75 eV": 23, "1 eV": 9.7, "1.25 eV": 5.5, "1.5 eV": 2.5, "2 eV": 0.63, "3 eV": 1.7, "5 eV": 7.7}, "colour_CIELAB": {"L*": 45, "a*": -4, "b*": -13, "C*": 14}, "sunlight_absorbed_by_an_opaque_piece_percent": 66, "daylight_through_a_10_nm_film_percent": 86, "width_of_hyperbolic_range_eV": 0.0, "absorption_of_a_small_sphere_in_water_um2_per_um3": {"400 to 700 nm": 3.6, "700 to 1350 nm": 22}, "mean_interband_ε2_from_800_to_2500_nm": 13}, "structure": {"cell": {"a": 11.034, "b": 6.458, "c": 6.083}, "sites": [["Cu", "8b", 0.1597, 0.1606, 0], ["B", "4a", 0, 0.3472, 0.4788], ["Se", "4a", 0, 0.3598, 0.8364], ["Se", "8b", 0.1527, 0.19, 0.3841]], "relaxed_in": "r²SCAN", "starting_structure": "a calculated one from the Alexandria database"}, "ground_state": {"method": "r²SCAN", "program": "dft", "energy_above_hull_meV_per_atom": 28, "magnetic_order": "none"}, "notes_on_the_results": {"notes": ["The free electrons' plasma energy is 2.52 eV (2.1 along a, 2.7 along b and 2.8 along c). The plasmon is given for light polarised along c, where the crystal conducts best. That polarisation's ε₁ first rises through zero at 1.52 eV, but with an ε₂ of 2.1 that is too damped to count as a plasmon. With such a loss a zero counts only if its width is under a fifth of its energy, and this one's width is 0.44 eV. The lowest zero that is sharp, or has little loss, is the plasmon at 18.97 eV. By axis, the lowest plasmons are: 1.70 eV (a zero at 0.36 eV is too damped) along a, none under 8 eV (a zero at 1.64 eV is too damped) along b and none under 8 eV (a zero at 1.52 eV is too damped) along c.", "Up to 8 eV, the mean ε₂ of the transitions between bands has a local peak of 1.3 at 2.3 eV. For light polarised along c, the ε₂ of the transitions between bands is already over 1 at 0.3 eV, the lowest energy that is looked at, so no onset is given. But it falls under 1 higher up. Counting only energies below 5 eV, it stays there longest from 1.69 eV, and that stretch ends at 2.19 eV. A clear window, in which it stays under 1 just above the plasmon, is looked for only where the plasmon lies under 5 eV.", "At 633 nm, depending on the polarisation, it reflects 6% along a, 7% along b and 12% along c, a contrast of 6 points.", "Between 0.5 and 5 eV, a small sphere of it in water absorbs with its most prominent peak at 1.48 eV, where its cross-section for each volume is 37 μm² per μm³ and ε is −3.1 + 2.9i for the polarisation that absorbs most. The sphere's plasmon needs ε₁ near −3.5 and a small ε₂.", "From 7.21 eV to 7.83 eV, ε₁ is negative for one polarisation and positive for another, and that is the widest of several such stretches. But to count as hyperbolic it has to be larger in size than ε₂ in both, and no such range is 0.05 eV wide. Within that stretch it comes nearest at 7.36 eV, where ε is 2.7 + 6.5i along a, 2.4 + 7.4i along b and −0.21 + 7.1i along c."]}, "run_times": {"this_property": ["r²SCAN single point with independent-particle optics (12 atoms, 300 k-points, 150-point k-mesh for the optics, 154 bands, k·p interpolation between the k-points): 2.2 min on 4 vCPUs (AMD EPYC)."]}}